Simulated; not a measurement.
{"material": "amorphous SiO₂/largely crystalline HfO₂ with an oxide layer of 75% Sc and 25% Y", "family": "dipole layers between amorphous silica and largely crystalline hafnia", "design": {"dopant": "Y", "codopant": "Sc", "share": 75}, "added_cations_1e14_per_cm2": {"Sc": 5.44, "Y": 1.81}, "method": "Learned potentials made this structure. NEP89 quenched the two films, and PET-MAD relaxed them, and then, with every mass set to 25 u, melted the middle of the stack at 5000 K, held it at 3200 K for 4.5 ps, cooled it to 1400 K in 9 ps and then to 100 K, and relaxed it. r²SCAN at 500 eV (PAW, Γ point, dipole correction) then relaxed it for up to 12 steps, towards 0.12 eV/Å. Atoms tagged 0 stayed where the potentials put them, and those tagged 2 moved as one body. The undoped stacks' and crystalline oxides' values were calculated beforehand in the DFT code, with the same PAW files. A threshold shift is the vacuum step of a blank, which is the same stack with a layer of HfO₂, less this stack's.", "check_against_measurements": "This method missed its check: for six elements, differences between mean shifts were 0.32 V off, where 0.25 was allowed and predicting no change gives 0.44. That supports a large change's direction, and not its size. The other quantities are unchecked. Measured with Sc alone, in other stacks: −0.05 V for a whole film of its oxide, with fixed charge taken out (Adachi et al., ECS Transactions 11(4), 157, 2007). Measured with Y alone, in other stacks: −0.14 V for 0.1 nm of its oxide, and −0.22 V for 0.7 nm (Zheng et al., IEEE Transactions on Electron Devices, 2022).", "limits": "There is no silicon channel, gate metal or fixed charge, and the layer was put at the interface by hand. The potentials have no explicit long-range electrostatics. PET-MAD's energies favour large dipoles more than r²SCAN's do, so it probably exaggerates differences between layers. The slab's free faces can set its gap. The melt's height is fixed by an assumed volume for each oxide, which the added thickness mostly repeats.", "note": "This is one small glass. Its step scatters from glass to glass by 0.6 to 1.2 V, depending on the layer, so only the mean of many is a prediction. A state's shares are as the DFT code divides it among the atoms, and another division would give other shares.", "zero_of_the_shifts": "The blank only adds HfO₂ to HfO₂, which should shift nothing, yet its vacuum step lies 0.26 ± 0.05 V from that of the stack with no layer, for an unknown cause. So the zero of these shifts is unsure by about that much, and those from the blank were mostly more negative than the measured ones. This layer's mean shift is negative from the blank and positive from the stack with no layer, so the calculation doesn't show which way it moves a threshold.", "threshold_shift_of_all_cells_V": {"mean": -0.136, "standard_error": 0.066, "cells": 128, "mean_from_the_stack_with_no_layer": 0.129}, "r2SCAN": {"vacuum_step_hafnia_less_silica_eV": 0.164, "slab_gap_eV": 3.777, "highest_filled_state_shares": {"O": 0.95, "Si": 0.0, "Hf": 0.04, "Sc": 0.0, "Y": 0.0}, "lowest_empty_state_shares": {"O": 0.58, "Si": 0.21, "Hf": 0.01, "Sc": 0.19, "Y": 0.01}, "threshold_shift_V": -1.586, "largest_force_left_eV_per_angstrom": 1.051, "dopants": {"Sc": {"effective_coordination_number": 4.27, "oxygen_bond_angstrom": 2.024, "share_of_its_oxygens_on_Si": 0.32, "share_of_its_oxygens_on_Hf": 0.72}, "Y": {"effective_coordination_number": 5.21, "oxygen_bond_angstrom": 2.271, "share_of_its_oxygens_on_Si": 0.2, "share_of_its_oxygens_on_Hf": 0.9}}, "Si_O_Si_bridges": 42, "oxygens_on_one_Si": 12, "O_O_bonds": 0}, "structure_from_the_learned_potentials": {"cell_angstrom": [10.5, 10.5, 29.0], "elements": "O O Si O O O O O O Si Si O Si Si Si O O O Si O O O Si O O O Si Si O O Si O O O Si O Si O O Si O O O O O Si O Si O Si Si O O Si Si Si O O O O O Si O O O O Si Si O O O O Hf Hf O Hf O O Hf O Hf O O Hf Hf O Hf O Hf O O O O O O Hf O O O O O Hf O Hf O O Hf Hf O O Hf O O O O O O O O O Hf O O O O Hf O O Hf Hf Hf O O Hf O Hf Hf O O O O O Hf O Sc Y Sc Sc O O Y O O O Sc O O O Sc O O O O Sc", "tags": "10000100011111010100010000011110100100011101110110011100100100010010101011121212111122212122221111112211112121212221212212112212111122222222112211111111111111111111", "positions_angstrom": [[5.379, 4.29, 10.376], [2.27, 1.735, 8.558], [4.449, 5.534, 6.36], [8.019, 7.15, 5.368], [8.524, 3.012, 6.592], [0.424, 4.755, 10.65], [5.318, 6.712, 5.619], [0.569, 9.319, 8.808], [6.514, 10.289, 7.858], [2.892, 1.681, 10.093], [3.519, 4.186, 14.479], [5.661, 8.865, 9.858], [0.366, 0.859, 11.687], [9.543, 8.333, 11.715], [6.81, 8.898, 8.675], [0.489, 1.302, 13.23], [5.598, 1.404, 5.995], [8.306, 9.05, 9.296], [6.651, 0.181, 6.26], [6.735, 7.722, 7.566], [9.37, 0.597, 8.011], [4.285, 0.783, 10.457], [8.494, 4.187, 7.705], [1.124, 5.967, 8.483], [9.398, 8.479, 7.059], [2.342, 7.92, 7.337], [1.857, 1.486, 6.97], [9.786, 3.583, 10.379], [4.067, 3.77, 12.957], [2.265, 7.126, 13.244], [8.304, 4.56, 12.859], [7.057, 4.287, 8.405], [8.384, 8.673, 17.53], [2.818, 5.676, 6.266], [5.484, 4.293, 8.75], [4.047, 5.955, 11.586], [4.62, 2.615, 6.493], [8.17, 0.663, 5.823], [8.886, 5.684, 7.289], [4.201, 9.659, 10.195], [7.945, 8.501, 11.993], [6.963, 9.583, 15.246], [1.88, 10.378, 6.738], [4.781, 0.633, 17.966], [10.106, 2.064, 10.847], [0.667, 6.25, 10.028], [4.791, 5.529, 7.956], [2.992, 7.219, 11.82], [3.766, 8.64, 11.426], [1.972, 9.331, 7.972], [1.638, 6.504, 7.017], [8.534, 4.077, 11.299], [10.216, 9.839, 11.543], [5.089, 6.936, 15.112], [9.27, 1.555, 6.688], [6.573, 7.714, 5.946], [9.933, 7.25, 10.485], [0.367, 1.914, 6.411], [4.869, 4.063, 5.76], [7.626, 6.036, 12.855], [4.868, 2.918, 8.094], [9.285, 6.987, 6.406], [3.149, 9.836, 8.964], [7.37, 3.612, 13.728], [9.59, 3.572, 8.733], [6.321, 9.27, 5.473], [4.101, 4.27, 11.419], [9.541, 9.507, 8.315], [3.098, 3.232, 10.622], [3.066, 2.214, 6.173], [1.944, 7.014, 10.623], [0.346, 6.641, 6.015], [5.041, 4.65, 19.484], [8.368, 4.52, 19.357], [10.341, 0.511, 19.944], [3.213, 0.746, 22.095], [6.659, 0.554, 19.892], [8.463, 9.838, 21.616], [4.919, 9.73, 19.514], [6.712, 7.433, 23.63], [8.335, 0.227, 16.133], [3.974, 7.881, 15.84], [8.506, 6.074, 17.971], [6.442, 1.987, 18.399], [10.212, 5.994, 22.106], [3.209, 4.62, 23.58], [8.466, 3.329, 23.203], [4.408, 5.473, 14.906], [4.964, 8.581, 23.2], [5.29, 8.683, 17.775], [1.464, 7.11, 21.814], [4.961, 1.864, 21.81], [4.963, 7.112, 21.812], [3.211, 9.87, 23.563], [6.858, 8.538, 19.701], [8.534, 9.713, 19.427], [3.268, 8.377, 19.451], [4.698, 3.111, 18.225], [8.592, 0.834, 18.066], [10.043, 3.39, 19.256], [10.211, 7.432, 23.629], [3.213, 5.993, 22.106], [1.962, 2.946, 18.478], [1.349, 4.576, 19.47], [9.774, 9.651, 15.311], [10.203, 5.837, 19.89], [6.712, 5.996, 22.103], [3.196, 1.924, 17.161], [10.217, 2.179, 23.623], [3.196, 5.392, 19.983], [8.463, 8.584, 23.201], [6.537, 1.444, 16.305], [8.468, 4.588, 21.623], [1.467, 1.864, 21.804], [1.458, 9.836, 21.616], [7.62, 3.57, 17.585], [6.715, 9.876, 23.572], [3.22, 0.358, 20.067], [4.968, 9.837, 21.617], [10.218, 4.622, 23.581], [1.592, 9.6, 19.489], [3.213, 2.176, 23.63], [6.729, 5.87, 19.888], [1.108, 1.866, 16.146], [4.958, 4.586, 21.624], [4.962, 3.329, 23.205], [4.967, 6.076, 18.049], [6.713, 4.623, 23.574], [0.645, 6.156, 14.086], [6.747, 7.214, 18.145], [10.315, 7.085, 17.983], [1.491, 5.893, 17.945], [8.461, 7.113, 21.812], [10.215, 0.745, 22.096], [6.713, 2.182, 23.626], [1.463, 8.58, 23.201], [6.713, 0.747, 22.098], [3.215, 7.43, 23.632], [10.212, 9.874, 23.571], [8.464, 1.864, 21.81], [6.713, 3.338, 19.888], [1.666, 0.382, 17.954], [1.466, 3.328, 23.202], [1.463, 4.584, 21.621], [6.383, 7.299, 12.033], [8.325, 7.879, 14.822], [7.354, 3.127, 15.632], [0.168, 1.773, 18.32], [9.814, 4.625, 13.618], [9.009, 2.04, 15.4], [1.405, 9.983, 15.92], [5.485, 7.61, 13.667], [1.838, 0.856, 11.009], [3.401, 0.289, 15.787], [5.118, 9.922, 16.202], [10.268, 6.788, 15.722], [1.445, 8.406, 17.487], [3.737, 3.05, 15.581], [3.263, 7.23, 17.796], [10.232, 8.504, 19.459], [10.044, 7.578, 13.096], [1.876, 4.475, 14.401], [6.539, 6.858, 15.921], [0.278, 2.683, 14.581]]}, "structure_after_r2SCAN": {"cell_angstrom": [10.5, 10.5, 29.0], "elements": "O O Si O O O O O O Si Si O Si Si Si O O O Si O O O Si O O O Si Si O O Si O O O Si O Si O O Si O O O O O Si O Si O Si Si O O Si Si Si O O O O O Si O O O O Si Si O O O O Hf Hf O Hf O O Hf O Hf O O Hf Hf O Hf O Hf O O O O O O Hf O O O O O Hf O Hf O O Hf Hf O O Hf O O O O O O O O O Hf O O O O Hf O O Hf Hf Hf O O Hf O Hf Hf O O O O O Hf O Sc Y Sc Sc O O Y O O O Sc O O O Sc O O O O Sc", "tags": "10000100011111010100010000011110100100011101110110011100100100010010101011121212111122212122221111112211112121212221212212112212111122222222112211111111111111111111", "positions_angstrom": [[5.377, 4.279, 10.354], [2.27, 1.735, 8.558], [4.449, 5.534, 6.36], [8.019, 7.15, 5.368], [8.524, 3.012, 6.592], [0.34, 4.855, 10.653], [5.318, 6.712, 5.619], [0.569, 9.319, 8.808], [6.514, 10.289, 7.858], [2.96, 1.661, 10.053], [3.462, 4.211, 14.341], [5.67, 8.845, 9.848], [0.51, 0.842, 11.592], [9.547, 8.422, 11.594], [6.81, 8.898, 8.675], [0.663, 1.274, 13.125], [5.598, 1.404, 5.995], [8.291, 9.08, 9.286], [6.651, 0.181, 6.26], [6.735, 7.722, 7.566], [9.37, 0.597, 8.011], [4.392, 0.799, 10.365], [8.494, 4.187, 7.705], [1.124, 5.967, 8.483], [9.398, 8.479, 7.059], [2.342, 7.92, 7.337], [1.857, 1.486, 6.97], [9.834, 3.567, 10.351], [4.064, 3.797, 12.86], [2.322, 7.172, 13.183], [8.208, 4.734, 12.54], [7.057, 4.287, 8.405], [8.705, 8.452, 17.207], [2.818, 5.676, 6.266], [5.484, 4.293, 8.75], [3.84, 5.912, 11.361], [4.62, 2.615, 6.493], [8.17, 0.663, 5.823], [8.886, 5.684, 7.289], [4.208, 9.682, 10.176], [8.0, 8.701, 11.959], [7.19, 9.788, 14.932], [1.88, 10.378, 6.738], [5.122, 0.614, 17.561], [10.384, 2.099, 10.739], [0.612, 6.332, 9.997], [4.791, 5.529, 7.956], [2.97, 7.25, 11.73], [3.771, 8.662, 11.374], [1.972, 9.331, 7.972], [1.638, 6.504, 7.017], [8.508, 3.776, 11.233], [10.267, 9.897, 11.39], [5.198, 6.893, 14.833], [9.27, 1.555, 6.688], [6.573, 7.714, 5.946], [9.87, 7.351, 10.323], [0.367, 1.914, 6.411], [4.869, 4.063, 5.76], [7.751, 6.161, 11.953], [4.868, 2.918, 8.094], [9.285, 6.987, 6.406], [3.149, 9.836, 8.964], [7.015, 4.269, 13.506], [9.59, 3.572, 8.733], [6.321, 9.27, 5.473], [4.064, 4.284, 11.333], [9.541, 9.507, 8.315], [3.087, 3.212, 10.553], [3.066, 2.214, 6.173], [1.828, 7.184, 10.604], [0.346, 6.641, 6.015], [5.281, 4.662, 19.049], [8.625, 4.5, 18.948], [10.516, 0.515, 19.466], [3.47, 0.752, 21.631], [6.948, 0.535, 19.467], [8.72, 9.844, 21.152], [5.208, 9.694, 19.073], [6.968, 7.439, 23.165], [8.564, 0.68, 15.472], [4.19, 7.947, 15.564], [8.722, 5.982, 17.55], [6.774, 1.959, 17.973], [10.469, 6.0, 21.642], [3.466, 4.626, 23.116], [8.723, 3.335, 22.738], [4.357, 5.478, 14.829], [5.221, 8.587, 22.736], [5.739, 8.756, 17.339], [1.721, 7.116, 21.35], [5.218, 1.87, 21.345], [5.22, 7.118, 21.347], [3.468, 9.876, 23.099], [7.106, 8.499, 19.346], [8.752, 9.686, 18.982], [3.521, 8.426, 18.948], [4.978, 3.104, 17.828], [8.666, 0.774, 17.52], [10.297, 3.407, 18.938], [10.468, 7.438, 23.165], [3.47, 5.999, 21.642], [2.121, 2.994, 17.959], [1.584, 4.6, 19.017], [9.869, 9.765, 14.933], [10.45, 5.866, 19.451], [6.969, 6.002, 21.639], [3.52, 1.843, 17.0], [10.474, 2.185, 23.158], [3.432, 5.417, 19.506], [8.72, 8.59, 22.737], [6.638, 1.664, 15.835], [8.725, 4.594, 21.159], [1.724, 1.87, 21.34], [1.715, 9.842, 21.152], [7.984, 3.507, 17.156], [6.972, 9.882, 23.108], [3.48, 0.424, 19.554], [5.225, 9.843, 21.153], [10.474, 4.628, 23.116], [1.825, 9.649, 19.014], [3.47, 2.182, 23.165], [6.969, 5.85, 19.46], [0.334, 1.678, 15.821], [5.215, 4.592, 21.159], [5.219, 3.335, 22.74], [5.186, 6.105, 17.644], [6.97, 4.629, 23.11], [0.652, 6.192, 13.852], [7.0, 7.18, 17.773], [10.471, 7.127, 17.649], [1.7, 5.92, 17.5], [8.718, 7.119, 21.348], [10.472, 0.751, 21.632], [6.97, 2.188, 23.161], [1.72, 8.586, 22.736], [6.97, 0.753, 21.633], [3.472, 7.436, 23.168], [10.469, 9.88, 23.107], [8.721, 1.87, 21.345], [6.973, 3.326, 19.438], [1.873, 0.505, 17.504], [1.722, 3.334, 22.738], [1.72, 4.59, 21.157], [6.456, 7.517, 11.775], [8.527, 8.067, 14.759], [7.254, 3.444, 15.268], [0.298, 1.81, 17.914], [9.68, 4.805, 13.376], [8.755, 2.372, 14.42], [1.487, 10.103, 15.521], [5.478, 7.468, 13.345], [2.002, 0.738, 10.973], [3.546, 0.352, 15.478], [5.319, 9.934, 15.796], [10.417, 6.861, 15.481], [1.609, 8.492, 17.107], [3.596, 3.035, 15.391], [3.382, 7.172, 17.388], [10.484, 8.535, 19.122], [10.092, 7.642, 12.913], [1.819, 4.471, 14.163], [6.697, 6.821, 15.535], [0.186, 2.812, 14.238]]}, "run_times": ["melt and quench of 2 cells with the learned potential PET-MAD, 64 runs (164 atoms): 3,015 to 5,520 s each on 4 vCPUs (AMD EPYC, Intel Xeon).", "r²SCAN relaxation, 128 runs (164 atoms): 101 to 997 s each on 16 vCPUs (AMD EPYC, Intel Xeon).", "HSE06 single point, 4 runs (164 atoms): 421 to 898 s each on 16 vCPUs (AMD EPYC, Intel Xeon)."]}